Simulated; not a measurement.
{"formula": "Li(O2)4", "space_group": "R-3m", "property": "relaxed structure and formation energy", "method": {"name": "r²SCAN+rVV10", "program": "dft", "known_error": "On layered crystals in our tests, it missed measured formation enthalpies by 0.08 eV per atom and volumes by 1.9% on average. Its competing phases and elements may have used any of our builds. Put on one zero, their energies agreed within 0.13 meV per atom in nine of ten, but about one magnetic run in fifty ended in another state."}, "notes": ["A learned potential took the relaxation's first steps, and DFT finished it. No distortion of lower symmetry was looked for, except any that an order of spins or orbitals brings, so the crystal may be unstable against one.", "The hull is built from a list of measured and predicted phases of these elements, in the same method. Most of those were relaxed by a learned potential and then loosely by DFT, which in a few left the potential's cell as it was.", "A label such as O1 counts that element's sites, in the structure's order.", "The formation energy is relative to bcc Li and O₂ molecules.", "r²SCAN+rVV10 can give a metal moments that are too large, or that the real one lacks, and can choose the wrong order."], "caution": "Some of these results are doubtful; see the notes after them.", "values": {"formation_energy_eV_per_atom": -0.358, "energy_above_hull_meV_per_atom": 43, "cohesive_energy_eV_per_atom": 3.07, "band_gap_eV": 0.0, "states_at_fermi_level_per_eV_per_atom": 0.03, "unenhanced_sommerfeld_coefficient_mJ_per_K2_per_mol_of_atoms": 0.06, "density_g_per_cm3": 2.15, "volume_Å3_per_atom": 11.6, "magnetic_order": "ferrimagnetic", "kind_of_order_is_decided_in_this_method": false, "net_moment_μB_per_formula_unit": 3.0, "dimensions_of_bonding": 3, "is_polar": false, "nearest_neighbours_Å": {"O–O": 1.2, "Li–O": 2.07}, "neighbours": {"Li": "6 O at 2.07 Å [LiO₆ octahedron, angles 87 to 93°]", "O1": "1 O at 1.20 Å", "O2": "1 O at 1.24 Å and 1 Li at 2.07 Å"}, "lowest_mixture_of_other_formulas": [{"formula": "O2", "space_group": "C2/m", "share_of_atoms": 0.778, "formation_energy_eV_per_atom": -0.068, "structure_is_from": "the Materials Project"}, {"formula": "Li2O2", "space_group": "P6_3/mmc", "share_of_atoms": 0.222, "formation_energy_eV_per_atom": -1.566, "structure_is_from": "the Materials Project"}], "energy_above_that_mixture_meV_per_atom": 43}, "structure": {"cell": {"a": 5.662, "c": 11.282}, "sites": [["Li", "3a", 0, 0, 0], ["O", "6c", 0, 0, 0.4467], ["O", "18h", 0.1653, 0.8347, 0.7784]], "relaxed_in": "r²SCAN+rVV10", "before_relaxation": {"source": "a calculated one from the Alexandria database", "space_group": "C2/m", "cell": {"a": 8.206, "b": 5.971, "c": 4.325, "beta": 112.51}, "sites": [["Li", "2a", 0, 0, 0], ["O", "4i", 0.2752, 0, 0.3408], ["O", "4i", 0.3367, 0, 0.6524], ["O", "8j", 0.0312, 0.2357, 0.6575]]}}, "notes_on_the_results": {"notes": ["The states at the Fermi level are averaged over about 0.1 eV. Its bands overlap so little that this average may be what gives it most of them, so they and the Sommerfeld coefficient are only rough.", "The crystal's relaxation moved far from the starting structure.", "The crystal's relaxation began in space group C2/m with 9 atoms in the primitive cell, and ended within 0.03 Å of the higher symmetry of space group R-3m.", "The crystal's strongest bonds, judged by their lengths, formed chains before its relaxation, and now form a three-dimensional network. A bond that joins them, Li–O, has shortened from 3.38 to 2.07 Å.", "Learned potentials relaxed some other structures of this formula and put them higher, and DFT didn't calculate them, so one may still be lower.", "The magnetic order is undecided, since the lowest states are too close to rank with confidence.", "Any gap is under 0.05 eV, as the valence and conduction bands touch or nearly do. They are at most 0.01 eV apart. The crystal's O₂ or O₃ groups have unpaired electrons, which r²SCAN+rVV10 spreads into a band. The superoxides of K, Rb and Cs are really insulators (Kováčik et al., 2012, arXiv:1206.1423), and this crystal may well be one too."]}, "run_times": {"relaxation_and_ground_state": ["The learned potential PET-MAD, first guess at the structure, which DFT may not use (9 atoms): 14 s on 4 vCPUs (Intel Xeon).", "r²SCAN+rVV10 single point, 12 runs (9 atoms): from 7 s (175 k-points, light settings) to 14 s (175 k-points, spin-polarised, light settings) on 4 vCPUs (AMD EPYC), summing to 2.1 min.", "r²SCAN+rVV10 single point, 28 runs (spin-polarised, light settings): from 4 s (9 atoms, 252 k-points) to 10 s (18 atoms, 147 k-points) on 16 vCPUs (AMD EPYC), summing to 3.1 min.", "r²SCAN+rVV10 relaxation, 22 runs (spin-polarised): from 5 s (9 atoms, 175 k-points, 2 steps) to 63 s (9 atoms, 392 k-points, 18 steps) on 16 vCPUs (AMD EPYC), summing to 10 min.", "r²SCAN+rVV10 single point, 2 runs (9 atoms, 175 k-points, spin-polarised, light settings): 20 to 22 s each on 4 vCPUs (AMD EPYC).", "r²SCAN+rVV10 single point, 7 runs (spin-polarised, light settings): from 18 s (9 atoms, 144 k-points) to 33 s (18 atoms, 72 k-points) on 4 vCPUs (Intel Xeon), summing to 3.0 min.", "r²SCAN+rVV10 single point with band energies, 5 runs (9 atoms, 384 k-points, spin-polarised): from 9 s (bands at 55 k-points) to 15 s (bands at 324 k-points) on 16 vCPUs (AMD EPYC), summing to 56 s.", "Together these used 4.2 vCPU-hours."]}}